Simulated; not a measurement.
{"subject": "A step of wet etching: the Si–N bond of Si(NH₂)₂–NH in the ring Si(NH₂)₂NH(SiH₂NH)₂, attacked in water by F⁻, with 3 further water molecules", "context": "The cluster is a free molecule that stands for one site of silicon nitride, with no lattice to hold it. The etchant is met in ammonium fluoride and buffered HF. Clusters and etchants are crossed systematically, so this needn't be a workable etch, and one step's rate isn't a film's etch rate.", "cluster_smiles": "N[Si:1]1(N)N[SiH2]N[SiH2][NH:2]1", "etchant_smiles": "[F-:3]", "numbered_atoms": "1 is the centre, 2 leaves it, and 3 or an atom like it attacks. Protons on N, O, S and halogens are free to move, so the names are of the starting forms.", "total_charge": -1, "method": {"search": "A learned potential (OrbMol-v2), with a correction for the solvent that we fitted to DFT, searched at random for the complexes, intermediates and saddles, with protons passing directly or by way of the other molecules. It kept only paths on which the named etchant breaks the named bond, though a water may bind the centre too, and which leave the cluster's other bonds whole. So an attack by another of the molecules, on another bond or on a capping group may be faster. Most of that search ran on a quicker network that we taught to copy the potential, which then refined the lowest. All structures are closed shells, so no path by way of radicals, or of the solid's own electrons and holes, was searched.", "structures_and_vibrations": "B3LYP-D4 in PySCF, in a C-PCM continuum of water with SMD's radii (but at least 2 Å for metals), then converged the lowest candidates, followed each saddle downhill to both its ends by relaxations in short steps, and gave the vibrations, by differences of its forces. Its basis is def2-SVP on H to F, and def2-TZVP on heavier atoms without the main groups' f functions, with diffuse functions on N, chalcogens and halogens. Every structure, vibration and energy here is from DFT or beyond. ", "energies": "Final energies are single points by PySCF, in the def2-TZVPD basis with density fitting, in SMD's continuum of water at 25 °C, with SMD18's radii for Br and I and at least 2 Å for each metal. Elements past Kr have def2's scalar-relativistic core potentials, and there is no other relativity, no spin–orbit coupling and no counterpoise correction. The second continuum is C-PCM, with 1.2 times the van der Waals radii (1.32 Å for H, and at least 2.4 Å for metals) and no surface tensions. The values in a vacuum are on the same structures. There most ions with two or more negative charges don't bind their last electrons, which only the basis holds in. CCSD(T) is a composite estimate of its basis limit in a vacuum, with ωB97M-V's solvation energy added: Hartree–Fock in quadruple zeta, MP2's correlation extrapolated from triple and quadruple zeta (both by PySCF), and Psi4's DLPNO-CCSD(T) less its local MP2 in triple zeta, with its normal cut-offs, but for a tight one on pairs and looser ones on triples. The bases are jun-cc-pV(n+d)Z for H, B to F and Al to Cl, cc-pwCVnZ for the d block, and aug-cc-pwCVnZ less its highest diffuse shell for the heavier p block, with core potentials from Cu on. The d block's outer cores and the heavier p block's d shells are correlated, and other cores are frozen. On 14 small reactions of ours, the local approximation was 0.014 eV (0.6% of their mean size) from canonical CCSD(T) on average, and at most 0.04 eV (3%), and bound every complex a little too weakly.", "charges_and_bond_orders": "Charges, Wiberg's bond orders (both in intrinsic atomic orbitals) and frontier levels are ωB97M-V's in SMD. Atoms are numbered by their lines in that point's own structure, and angles are in degrees.", "free_energies": "A free energy adds to each method's energy the zero-point and thermal terms of a rigid rotor and harmonic oscillator, with Grimme's free-rotor entropy for soft modes, at 1 mol/L. Each state is the lowest arrangement that was found for it, with no symmetry number or entropy of conformers, so values are for one bond. Changes of conformer and of hydrogen bonds, the moves of protons away from an intermediate's centre or within the reactants' and products' complexes, and a metal's uptake of water are all taken to be fast.", "barriers_and_rates": "The barrier is the largest rise in free energy along the path, from the separate reactants, their complex, or any intermediate that is reached before that rise's top. B3LYP-D4, with estimated thermal terms, judges which minima off the path are so reached. But where such a minimum seemed deep enough to raise the barrier, and its way in lay within about 30 kJ/mol of that top, ωB97M-V at 25 °C settles it for all methods. Every method's barrier is along the path that is lowest by ωB97M-V, which needn't be its own lowest. Rates are Eyring's, with no tunnelling or recrossing. The continuum is that of pure water at 25 °C at every temperature, which is a rough stand-in for a hot or concentrated bath, and its own entropy is counted in the energy. Bringing molecules together costs a gas's entropy here, so a barrier from the separate reactants probably grows too fast with temperature, by roughly 15 kJ/mol in 100 K, and these rates give no reliable activation energy."}, "known_errors": "These calculations missed their check against measurements, in every method. On 31 measured rates of molecules in water, ωB97M-V's barriers are 13 kJ/mol (17%) off on average, which is over a hundredfold in rate. It orders 49 of 53 clearly different pairs of molecules' rates rightly, but its differences are about as far off as the measured ones are large. Against 19 etch rates of Si, Ge and their compounds, each taken as one site's barrier, it's 27 kJ/mol (30%) off, and orders only 16 of 21 clear pairs rightly, so it doesn't predict selectivities. Its 22 activation energies are 30 kJ/mol (51%) too low on average. No molecule tested an oxidation, fluoride's attack on Si, or any bond of Si or Ge but Si–O, and nothing tested HfO₂, ZrO₂, a low-k film or any III–V compound but AlN. For Si–N bonds, ωB97M-V's barriers are 38 kJ/mol (40%) too low on average against six etch rates of silicon nitride, and they wrongly make it faster than silica in dilute HF. In our own tests, three new searches in place of the one, with an earlier and less thorough way of following them up, moved 102 barriers by 4 kJ/mol (6%) on average, 13 of them by over 10, and by at most 26. Converging and vibrating the structures again in a triple-zeta basis on every atom moved 21 smaller cases' barriers by 1.2 kJ/mol (1.4%) on average, and by at most 4. The forces leave out the grid's response. Adding it, on a finer grid, moved 34 structures' free energies by 0.3 kJ/mol on average (0.4% of a typical barrier), and by at most 3.", "separate_reactants": {"about": "The zero of every level is the cluster alone at 1 mol/L, and the etchant together with its waters at 1 mol/L, each in the continuum.", "cluster": {"centre": "Si2", "centre's_charge": 1.74, "centre's_neighbours": [{"atoms": "Si2–N8", "group": "NH(Si), which leaves", "length_ang": 1.729, "bond_order": 0.75, "charge": -1.21, "hydrogen_bonds_accepted": 0}, {"atoms": "Si2–N1", "group": "NH₂", "length_ang": 1.717, "bond_order": 0.82, "charge": -1.05, "hydrogen_bonds_accepted": 0, "angle_from_the_leaving_atom": 105}, {"atoms": "Si2–N3", "group": "NH₂", "length_ang": 1.718, "bond_order": 0.82, "charge": -1.05, "hydrogen_bonds_accepted": 0, "angle_from_the_leaving_atom": 121}, {"atoms": "Si2–N4", "group": "NH(Si)", "length_ang": 1.736, "bond_order": 0.74, "charge": -1.2, "hydrogen_bonds_accepted": 0, "angle_from_the_leaving_atom": 103}], "highest_filled_eV": -9.247, "lowest_empty_eV": 0.803}, "etchant_with_its_waters": {"molecules": "F⁻ + 3 H₂O", "highest_filled_eV": -11.043, "imaginary_modes_counted_as_real_per_cm": ["44i"]}}, "mechanism": "associative: the centre takes a new group, and the bond breaks afterwards", "lowest_path_found": [{"point": "the reactants' complex", "molecules": "Si₃H₁₁N₅ + F⁻ + 3 H₂O", "free_energy_at_25_C_kJ_per_mol": {"ωB97M-V": 27.9, "PBE0-D3(BJ)": 23.0, "r²SCAN-D4": 20.4, "LC-ωPBE-D3(BJ)": 29.7, "ωB97M-V in C-PCM": 33.5}, "energy_without_thermal_terms_by_ωB97M-V_kJ_per_mol": -42.3, "centre": "Si2", "centre's_charge": 1.74, "centre's_neighbours": [{"atoms": "Si2–N8", "group": "NH(Si), which leaves", "length_ang": 1.715, "bond_order": 0.79, "charge": -1.21, "hydrogen_bonds_accepted": 0}, {"atoms": "Si2–N1", "group": "NH₂", "length_ang": 1.737, "bond_order": 0.76, "charge": -1.02, "hydrogen_bonds_accepted": 1, "angle_from_the_leaving_atom": 107}, {"atoms": "Si2–N3", "group": "NH₂", "length_ang": 1.732, "bond_order": 0.78, "charge": -1.02, "hydrogen_bonds_accepted": 1, "angle_from_the_leaving_atom": 114}, {"atoms": "Si2–N4", "group": "NH(Si)", "length_ang": 1.73, "bond_order": 0.77, "charge": -1.2, "hydrogen_bonds_accepted": 0, "angle_from_the_leaving_atom": 105}], "imaginary_modes_counted_as_real_per_cm": ["8i"]}, {"point": "saddle 1", "what": "Between the two ends of its descents, Si2–F9 forms.", "unstable_mode_per_cm": "121i", "that_mode_mostly_changes": ["Si2–F9"], "free_energy_at_25_C_kJ_per_mol": {"ωB97M-V": 49.6, "PBE0-D3(BJ)": 54.7, "r²SCAN-D4": 45.5, "LC-ωPBE-D3(BJ)": 55.9, "ωB97M-V in C-PCM": 52.4}, "energy_without_thermal_terms_by_ωB97M-V_kJ_per_mol": -20.9, "note": "By ωB97M-V, with the thermal terms, it lies under a neighbouring minimum, and so is no barrier from that side.", "centre": "Si2", "centre's_charge": 1.71, "centre's_neighbours": [{"atoms": "Si2–N8", "group": "NH(Si), which leaves", "length_ang": 1.788, "bond_order": 0.67, "charge": -1.19, "hydrogen_bonds_accepted": 0}, {"atoms": "Si2–N1", "group": "NH₂", "length_ang": 1.732, "bond_order": 0.81, "charge": -1.04, "hydrogen_bonds_accepted": 0, "angle_from_the_leaving_atom": 99}, {"atoms": "Si2–N3", "group": "NH₂", "length_ang": 1.761, "bond_order": 0.71, "charge": -0.99, "hydrogen_bonds_accepted": 1, "angle_from_the_leaving_atom": 99}, {"atoms": "Si2–N4", "group": "NH(Si)", "length_ang": 1.741, "bond_order": 0.74, "charge": -1.19, "hydrogen_bonds_accepted": 0, "angle_from_the_leaving_atom": 98}, {"atoms": "Si2–F9", "group": "F", "length_ang": 2.205, "bond_order": 0.21, "charge": -0.67, "hydrogen_bonds_accepted": 2, "angle_from_the_leaving_atom": 179}], "other_imaginary_modes_counted_as_real_per_cm": ["26i"]}, {"point": "intermediate 1", "what": "an adduct", "molecules": "Si₃H₁₁N₅F⁻ + 3 H₂O", "free_energy_at_25_C_kJ_per_mol": {"ωB97M-V": 50.2, "PBE0-D3(BJ)": 51.1, "r²SCAN-D4": 43.7, "LC-ωPBE-D3(BJ)": 55.9, "ωB97M-V in C-PCM": 51.9}, "energy_without_thermal_terms_by_ωB97M-V_kJ_per_mol": -34.9, "centre": "Si2", "centre's_charge": 1.72, "centre's_neighbours": [{"atoms": "Si2–N8", "group": "NH(Si), which leaves", "length_ang": 1.756, "bond_order": 0.72, "charge": -1.19, "hydrogen_bonds_accepted": 0}, {"atoms": "Si2–N1", "group": "NH₂", "length_ang": 1.768, "bond_order": 0.72, "charge": -1.0, "hydrogen_bonds_accepted": 1, "angle_from_the_leaving_atom": 117}, {"atoms": "Si2–N3", "group": "NH₂", "length_ang": 1.773, "bond_order": 0.72, "charge": -0.99, "hydrogen_bonds_accepted": 1, "angle_from_the_leaving_atom": 119}, {"atoms": "Si2–N4", "group": "NH(Si)", "length_ang": 1.842, "bond_order": 0.59, "charge": -1.2, "hydrogen_bonds_accepted": 0, "angle_from_the_leaving_atom": 94}, {"atoms": "Si2–F9", "group": "F", "length_ang": 1.85, "bond_order": 0.38, "charge": -0.66, "hydrogen_bonds_accepted": 1, "angle_from_the_leaving_atom": 87}]}, {"point": "saddle 2", "what": "Between the two ends of its descents, H26 moves from O11 to N4.", "unstable_mode_per_cm": "830i", "that_mode_mostly_changes": ["O11–H26", "N4–H26"], "free_energy_at_25_C_kJ_per_mol": {"ωB97M-V": 77.0, "PBE0-D3(BJ)": 70.5, "r²SCAN-D4": 61.1, "LC-ωPBE-D3(BJ)": 76.7, "ωB97M-V in C-PCM": 83.4}, "energy_without_thermal_terms_by_ωB97M-V_kJ_per_mol": 4.6, "centre": "Si2", "centre's_charge": 1.74, "centre's_neighbours": [{"atoms": "Si2–N8", "group": "NH(Si), which leaves", "length_ang": 1.759, "bond_order": 0.72, "charge": -1.18, "hydrogen_bonds_accepted": 0}, {"atoms": "Si2–N1", "group": "NH₂", "length_ang": 1.757, "bond_order": 0.74, "charge": -1.0, "hydrogen_bonds_accepted": 1, "angle_from_the_leaving_atom": 122}, {"atoms": "Si2–N3", "group": "NH₂", "length_ang": 1.762, "bond_order": 0.72, "charge": -1.0, "hydrogen_bonds_accepted": 1, "angle_from_the_leaving_atom": 116}, {"atoms": "Si2–N4", "group": "NH₂(Si)", "length_ang": 1.965, "bond_order": 0.46, "charge": -1.04, "hydrogen_bonds_accepted": 0, "angle_from_the_leaving_atom": 94}, {"atoms": "Si2–F9", "group": "F", "length_ang": 1.755, "bond_order": 0.45, "charge": -0.68, "hydrogen_bonds_accepted": 0, "angle_from_the_leaving_atom": 90}], "other_changing_bonds": [{"atoms": "N4–H26", "length_ang": 1.216, "bond_order": 0.51}, {"atoms": "O11–H26", "length_ang": 1.323, "bond_order": 0.34}]}, {"point": "intermediate 2", "what": "an adduct", "molecules": "Si₃H₁₂N₅F + OH⁻ + 2 H₂O", "free_energy_at_25_C_kJ_per_mol": {"ωB97M-V": 71.2, "PBE0-D3(BJ)": 69.1, "r²SCAN-D4": 61.8, "LC-ωPBE-D3(BJ)": 73.8, "ωB97M-V in C-PCM": 77.0}, "energy_without_thermal_terms_by_ωB97M-V_kJ_per_mol": -6.0, "note": "It's the same molecule as intermediate 3, but for its conformer and any protons away from the centre, with a like group named as the one that leaves. So no saddle need be crossed between them.", "centre": "Si2", "centre's_charge": 1.75, "centre's_neighbours": [{"atoms": "Si2–N8", "group": "NH(Si), which leaves", "length_ang": 1.759, "bond_order": 0.71, "charge": -1.19, "hydrogen_bonds_accepted": 0}, {"atoms": "Si2–N1", "group": "NH₂", "length_ang": 1.756, "bond_order": 0.73, "charge": -1.02, "hydrogen_bonds_accepted": 1, "angle_from_the_leaving_atom": 120}, {"atoms": "Si2–N3", "group": "NH₂", "length_ang": 1.732, "bond_order": 0.79, "charge": -1.04, "hydrogen_bonds_accepted": 0, "angle_from_the_leaving_atom": 119}, {"atoms": "Si2–N4", "group": "NH₂(Si)", "length_ang": 2.048, "bond_order": 0.39, "charge": -0.97, "hydrogen_bonds_accepted": 0, "angle_from_the_leaving_atom": 91}, {"atoms": "Si2–F9", "group": "F", "length_ang": 1.733, "bond_order": 0.47, "charge": -0.67, "hydrogen_bonds_accepted": 0, "angle_from_the_leaving_atom": 91}]}, {"point": "intermediate 3", "what": "an adduct", "molecules": "Si₃H₁₂N₅F + OH⁻ + 2 H₂O", "free_energy_at_25_C_kJ_per_mol": {"ωB97M-V": 71.8, "PBE0-D3(BJ)": 70.0, "r²SCAN-D4": 61.7, "LC-ωPBE-D3(BJ)": 74.5, "ωB97M-V in C-PCM": 77.8}, "energy_without_thermal_terms_by_ωB97M-V_kJ_per_mol": -7.8, "note": "It's the same molecule as intermediate 2, but for its conformer and any protons away from the centre, with a like group named as the one that leaves. So no saddle need be crossed between them.", "centre": "Si2", "centre's_charge": 1.75, "centre's_neighbours": [{"atoms": "Si2–N8", "group": "NH₂(Si), which leaves", "length_ang": 2.041, "bond_order": 0.4, "charge": -0.97, "hydrogen_bonds_accepted": 0}, {"atoms": "Si2–N1", "group": "NH₂", "length_ang": 1.757, "bond_order": 0.73, "charge": -1.02, "hydrogen_bonds_accepted": 1, "angle_from_the_leaving_atom": 88}, {"atoms": "Si2–N3", "group": "NH₂", "length_ang": 1.729, "bond_order": 0.8, "charge": -1.04, "hydrogen_bonds_accepted": 0, "angle_from_the_leaving_atom": 88}, {"atoms": "Si2–N4", "group": "NH(Si)", "length_ang": 1.76, "bond_order": 0.71, "charge": -1.19, "hydrogen_bonds_accepted": 0, "angle_from_the_leaving_atom": 92}, {"atoms": "Si2–F9", "group": "F", "length_ang": 1.733, "bond_order": 0.47, "charge": -0.67, "hydrogen_bonds_accepted": 0, "angle_from_the_leaving_atom": 177}]}, {"point": "saddle 3", "what": "Between the two ends of its descents, Si2–N8 breaks.", "unstable_mode_per_cm": "102i", "that_mode_mostly_changes": ["Si2–N8"], "free_energy_at_25_C_kJ_per_mol": {"ωB97M-V": 78.5, "PBE0-D3(BJ)": 78.3, "r²SCAN-D4": 69.7, "LC-ωPBE-D3(BJ)": 83.4, "ωB97M-V in C-PCM": 83.4}, "energy_without_thermal_terms_by_ωB97M-V_kJ_per_mol": -2.0, "centre": "Si2", "centre's_charge": 1.77, "centre's_neighbours": [{"atoms": "Si2–N8", "group": "NH₂(Si), which leaves", "length_ang": 2.223, "bond_order": 0.29, "charge": -0.98, "hydrogen_bonds_accepted": 0}, {"atoms": "Si2–N1", "group": "NH₂", "length_ang": 1.736, "bond_order": 0.78, "charge": -1.01, "hydrogen_bonds_accepted": 1, "angle_from_the_leaving_atom": 85}, {"atoms": "Si2–N3", "group": "NH₂", "length_ang": 1.72, "bond_order": 0.81, "charge": -1.03, "hydrogen_bonds_accepted": 0, "angle_from_the_leaving_atom": 86}, {"atoms": "Si2–N4", "group": "NH(Si)", "length_ang": 1.741, "bond_order": 0.71, "charge": -1.2, "hydrogen_bonds_accepted": 0, "angle_from_the_leaving_atom": 88}, {"atoms": "Si2–F9", "group": "F", "length_ang": 1.708, "bond_order": 0.5, "charge": -0.65, "hydrogen_bonds_accepted": 0, "angle_from_the_leaving_atom": 175}]}, {"point": "the products' complex", "molecules": "Si₃H₁₃N₅OF⁻ + 2 H₂O", "free_energy_at_25_C_kJ_per_mol": {"ωB97M-V": 0.5, "PBE0-D3(BJ)": 6.0, "r²SCAN-D4": -9.7, "LC-ωPBE-D3(BJ)": 8.8, "ωB97M-V in C-PCM": -0.1}, "energy_without_thermal_terms_by_ωB97M-V_kJ_per_mol": -71.9, "centre": "Si2", "centre's_charge": 1.77, "centre's_neighbours": [{"atoms": "Si2–N8", "group": "NH₂(Si), which leaves", "length_ang": 3.855, "bond_order": 0, "charge": -1.06, "hydrogen_bonds_accepted": 0}, {"atoms": "Si2–N1", "group": "NH₃", "length_ang": 2.129, "bond_order": 0.32, "charge": -0.77, "hydrogen_bonds_accepted": 0}, {"atoms": "Si2–N3", "group": "NH₂", "length_ang": 1.744, "bond_order": 0.77, "charge": -1.05, "hydrogen_bonds_accepted": 0}, {"atoms": "Si2–N4", "group": "NH(Si)", "length_ang": 1.763, "bond_order": 0.69, "charge": -1.19, "hydrogen_bonds_accepted": 0}, {"atoms": "Si2–F9", "group": "F", "length_ang": 1.739, "bond_order": 0.47, "charge": -0.67, "hydrogen_bonds_accepted": 0}, {"atoms": "Si2–O11", "group": "O", "length_ang": 1.62, "bond_order": 0.85, "charge": -1.06, "hydrogen_bonds_accepted": 3}]}], "barrier": {"at_25_C_kJ_per_mol": {"ωB97M-V": 78.5, "PBE0-D3(BJ)": 78.3, "r²SCAN-D4": 69.7, "LC-ωPBE-D3(BJ)": 83.4, "ωB97M-V in C-PCM": 83.4}, "range_over_the_methods_kJ_per_mol": 13.7, "that_range_as_percent_of_ωB97M-V's_barrier": 17, "by_ωB97M-V_it_runs": "from the separate reactants to saddle 3", "its_parts_by_ωB97M-V_kJ_per_mol": {"energy_in_a_vacuum": -17.9, "the_continuum": 15.9, "zero_point_energy": 15.4, "thermal_enthalpy": -7.4, "minus_T_times_entropy": 72.5}, "the_same_rise_by_the_structures'_B3LYP-D4_kJ_per_mol": 89.8}, "rates": [{"celsius": 25, "barrier_by_ωB97M-V_kJ_per_mol": 78.5, "log10_of_the_rate_per_second_with_1_mol_per_L_of_etchant": {"ωB97M-V": -1.0, "PBE0-D3(BJ)": -0.9, "r²SCAN-D4": 0.6, "LC-ωPBE-D3(BJ)": -1.8, "ωB97M-V in C-PCM": -1.8}, "log10_of_the_dilute_rate_constant_from_the_separate_reactants_by_ωB97M-V_L_per_mol_s": -1.0}, {"celsius": 80, "barrier_by_ωB97M-V_kJ_per_mol": 91.2, "log10_of_the_rate_per_second_with_1_mol_per_L_of_etchant": {"ωB97M-V": -0.6, "PBE0-D3(BJ)": -0.6, "r²SCAN-D4": 0.7, "LC-ωPBE-D3(BJ)": -1.3, "ωB97M-V in C-PCM": -1.4}}], "net_reaction": {"about": "That bond's reaction with the neutral reagent, between separate molecules in the continuum with no explicit water, each at 1 mol/L but for water, which is pure. Against eight measured equilibria, ωB97M-V's net reactions are 28 kJ/mol (109%) too favourable for the four in which HF replaces a borate's OH, and 6 (47%) off on average for the rest. Against the NBS tables (Wagman et al., J. Phys. Chem. Ref. Data 11, Suppl. 2, 1982), ωB97M-V in SMD hydrates a lone HF 14 kJ/mol (43%) too weakly, and a water 4 kJ/mol (16%) too strongly, which by itself makes the side with HF too high.", "smiles": "F + N[Si]1(N)N[SiH2]N[SiH2]N1 >> N[SiH2]N[SiH2]N[Si](N)(N)F", "free_energy_at_25_C_kJ_per_mol": {"ωB97M-V": -69.5, "PBE0-D3(BJ)": -67.0, "r²SCAN-D4": -74.3, "LC-ωPBE-D3(BJ)": -65.8, "CCSD(T)": -63.2, "ωB97M-V in C-PCM": -68.6}, "energy_without_thermal_terms_by_ωB97M-V_kJ_per_mol": -107.5}, "other_saddles_or_held_points": {"about": "These are the structures' own B3LYP-D4 energies, with no thermal terms, above the reactants' complex. None is on the paths above.", "list": [{"between": ["intermediate 3", "intermediate 1"], "is_a_saddle": true, "energy_kJ_per_mol": 59.5, "changing_bonds_ang": ["N–H 1.21", "O–H 1.33"]}]}, "starts_in_the_search": 10315, "series": ["Si(NH₂)₂ in a ring of NH and SiH₂, in which what changes is the ring's size", "Si(NH₂)₂–NH in the ring Si(NH₂)₂NH(SiH₂NH)₂ with each etchant"], "structures_ang": {"the separate cluster": ["N -1.972 -1.270 1.023", "Si -0.538 -1.023 0.110", "N -0.107 -2.603 -0.409", "N 0.904 -0.410 0.858", "Si 1.445 1.198 1.162", "N 0.915 2.140 -0.181", "Si 0.084 1.504 -1.559", "N -0.930 0.209 -1.038", "H -2.522 -0.470 1.327", "H -2.019 -2.021 1.708", "H -0.824 -3.228 -0.771", "H 0.777 -2.756 -0.890", "H 1.495 -1.135 1.268", "H 0.911 1.803 2.416", "H 2.924 1.151 1.323", "H 0.984 3.156 -0.107", "H -0.739 2.572 -2.177", "H 1.061 1.038 -2.584", "H -1.848 0.144 -1.478"], "the reactants' complex": ["N -0.589 0.524 2.293", "Si 0.098 -0.587 1.148", "N -1.084 -1.851 1.075", "N 1.642 -1.278 1.509", "Si 3.242 -0.796 1.089", "N 3.102 0.173 -0.328", "Si 1.707 0.434 -1.315", "N 0.313 0.270 -0.322", "F -2.167 1.267 -1.490", "O -2.774 -1.297 -1.222", "O -0.950 1.673 -3.736", "O -2.872 1.749 1.018", "H -0.056 1.379 2.454", "H -0.868 0.143 3.199", "H -0.760 -2.794 0.859", "H -2.646 1.607 0.064", "H 1.597 -2.081 2.139", "H 4.062 -2.026 0.899", "H 3.935 -0.003 2.144", "H 3.943 0.680 -0.610", "H 1.786 1.797 -1.902", "H 1.669 -0.517 -2.463", "H -0.548 0.676 -0.717", "H -2.208 -1.520 -0.445", "H -2.585 -0.338 -1.374", "H -1.441 1.523 -2.880", "H -1.641 1.772 -4.406", "H -1.782 -1.896 1.817", "H -2.125 1.317 1.499"], "saddle 1": ["N -1.440 -2.013 -1.050", "Si -0.725 -0.702 -0.173", "N -0.884 -0.714 1.581", "N 0.701 0.113 -0.750", "Si 0.732 1.706 -1.393", "N -0.313 2.756 -0.490", "Si -1.912 2.223 -0.118", "N -1.918 0.569 -0.566", "F 0.759 -2.253 0.333", "O 2.038 -3.065 -1.788", "O 0.899 1.115 2.593", "O 2.571 -1.155 1.949", "H -0.892 -2.856 -1.193", "H -1.975 -1.787 -1.885", "H -0.560 -1.558 2.049", "H -1.826 -0.496 1.905", "H 1.596 -0.324 -0.549", "H 0.320 1.717 -2.825", "H 2.118 2.238 -1.320", "H 0.077 3.586 -0.045", "H -2.181 2.523 1.320", "H -2.989 2.911 -0.887", "H -2.802 0.231 -0.946", "H 1.843 -2.403 -2.468", "H 1.545 -2.745 -0.985", "H 0.982 1.808 1.920", "H 0.198 0.493 2.220", "H 1.914 -1.595 1.354", "H 2.125 -0.321 2.204"], "intermediate 1": ["N 2.182 -0.220 -0.794", "Si 0.714 -0.562 0.129", "N 0.316 -2.166 0.770", "N -0.344 -0.796 -1.361", "Si -0.740 0.270 -2.630", "N -1.089 1.762 -1.810", "Si -1.480 1.606 -0.117", "N -0.195 0.827 0.702", "F 1.757 -0.363 1.644", "O -1.789 -1.755 2.511", "O 1.854 2.488 -1.531", "O 0.376 -0.579 3.967", "H 3.070 -0.306 -0.303", "H 2.249 -0.671 -1.704", "H 0.042 -2.881 0.098", "H 0.998 -2.567 1.411", "H -0.715 -1.736 -1.488", "H 0.322 0.537 -3.646", "H -1.898 -0.283 -3.393", "H -1.424 2.576 -2.327", "H -2.775 0.884 0.049", "H -1.670 2.970 0.446", "H 0.185 1.309 1.513", "H -2.296 -1.010 2.155", "H -1.066 -1.915 1.826", "H 2.051 1.551 -1.248", "H 0.882 2.466 -1.642", "H 0.931 -0.470 3.163", "H -0.450 -0.967 3.609"], "saddle 2": ["N -0.305 0.376 2.354", "Si 0.485 -0.316 0.945", "N -0.033 -1.849 0.248", "N -0.799 0.613 -0.218", "Si -0.459 0.834 -1.932", "N 0.968 1.784 -2.060", "Si 2.190 1.780 -0.837", "N 1.882 0.452 0.202", "F 1.555 -1.211 2.011", "O -2.777 -1.077 2.536", "O -3.017 -0.615 -0.097", "O 1.931 -2.414 -1.663", "H 0.229 0.344 3.220", "H -0.761 1.283 2.276", "H 0.101 -2.661 0.847", "H -0.960 -1.896 -0.168", "H -0.981 1.541 0.180", "H -0.353 -0.519 -2.523", "H -1.575 1.550 -2.599", "H 0.991 2.519 -2.768", "H 2.188 3.106 -0.148", "H 3.556 1.619 -1.407", "H 2.745 0.072 0.592", "H -1.897 -0.630 2.612", "H -2.978 -0.940 1.566", "H -1.871 0.044 -0.144", "H -3.707 0.019 -0.339", "H 1.202 -2.213 -1.007", "H 2.450 -1.596 -1.678"], "intermediate 2": ["N 0.590 0.150 2.305", "Si 1.219 -0.643 0.870", "N 0.562 -2.141 0.302", "N -0.252 0.297 -0.202", "Si 0.013 0.532 -1.947", "N 1.311 1.642 -2.082", "Si 2.667 1.569 -1.008", "N 2.475 0.141 -0.079", "F 2.403 -1.495 1.804", "O -1.992 -1.081 2.725", "O -2.673 -1.008 0.157", "O -3.980 0.798 -1.166", "H 1.196 0.106 3.123", "H 0.214 1.093 2.230", "H 0.860 -2.999 0.756", "H -0.391 -2.221 -0.039", "H -0.427 1.219 0.212", "H 0.268 -0.810 -2.511", "H -1.191 1.115 -2.584", "H 1.162 2.486 -2.637", "H 2.707 2.833 -0.217", "H 3.969 1.475 -1.721", "H 3.377 -0.294 0.121", "H -1.082 -0.699 2.671", "H -2.714 -1.881 -0.259", "H -1.155 -0.242 -0.043", "H -2.288 -1.097 1.764", "H -3.463 0.067 -0.672", "H -3.385 1.086 -1.874"], "intermediate 3": ["N 2.153 0.611 0.950", "Si 0.983 -0.694 0.827", "N -0.484 -0.685 1.741", "N 1.258 -2.004 -0.315", "Si 1.313 -2.239 -2.012", "N -0.067 -1.430 -2.677", "Si -1.074 -0.429 -1.720", "N 0.012 0.412 -0.587", "F 1.783 -1.576 2.087", "O -3.636 1.023 1.078", "O -1.466 2.380 0.669", "O 0.674 2.745 2.205", "H 3.010 0.374 1.448", "H 0.714 0.911 -1.147", "H -0.524 1.185 -0.085", "H -0.466 -0.994 2.708", "H 1.616 -2.821 0.182", "H 2.535 -1.701 -2.678", "H 1.305 -3.704 -2.272", "H -0.153 -1.361 -3.691", "H -1.770 0.544 -2.593", "H -2.068 -1.139 -0.887", "H -1.254 -0.048 1.570", "H -0.155 2.666 1.641", "H -3.483 0.163 0.661", "H -1.612 3.092 0.029", "H -2.785 1.561 0.893", "H 2.397 1.142 0.117", "H 1.244 2.015 1.859"], "saddle 3": ["N 2.292 0.502 1.135", "Si 0.620 0.828 1.470", "N -0.364 0.233 2.748", "N -0.285 1.556 0.173", "Si -1.952 1.358 -0.132", "N -2.299 -0.340 -0.353", "Si -1.418 -1.670 0.300", "N 0.251 -1.137 0.499", "F 1.007 2.270 2.300", "O 1.254 -0.935 -2.163", "O 2.689 1.196 -1.664", "O -1.102 -0.547 -3.189", "H 2.967 0.990 1.721", "H 2.615 -0.444 0.950", "H -0.395 0.756 3.619", "H -0.571 -0.748 2.901", "H 0.268 1.975 -0.574", "H -2.319 2.093 -1.368", "H -2.792 1.886 0.976", "H -3.272 -0.556 -0.586", "H -1.512 -2.824 -0.629", "H -1.891 -2.127 1.631", "H 0.788 -1.843 1.014", "H 1.720 -1.713 -2.500", "H 0.698 -1.063 -0.451", "H 2.170 0.369 -1.937", "H 2.641 1.133 -0.684", "H -1.643 -0.477 -2.381", "H -0.164 -0.721 -2.826"], "the products' complex": ["N -0.364 -1.484 0.824", "Si 0.052 -0.882 -1.175", "N -0.249 -2.552 -1.576", "N 1.648 -0.359 -0.639", "Si 2.505 -0.269 0.839", "N 1.703 0.759 1.979", "Si 0.769 2.180 1.630", "N -0.892 1.959 1.253", "F 0.461 -0.532 -2.829", "O -3.404 -0.613 0.001", "O -1.184 0.158 -1.051", "O -1.114 2.360 -2.393", "H 0.175 -2.268 1.203", "H -0.903 2.137 -3.310", "H -1.098 1.346 0.447", "H 0.077 -2.895 -2.476", "H 2.212 -0.056 -1.433", "H 2.667 -1.574 1.540", "H 3.866 0.218 0.482", "H 1.733 0.463 2.956", "H 0.834 3.064 2.821", "H 1.407 2.824 0.456", "H -1.541 1.774 2.017", "H -0.229 -3.294 -0.883", "H -2.531 -0.319 -0.443", "H -3.860 -1.143 -0.667", "H -1.122 1.465 -1.898", "H -0.270 -0.706 1.481", "H -1.349 -1.759 0.845"]}, "run_times": ["search by a learned potential (OrbMol-v2) plus a model of solvation (29 atoms): 860 s on 32 vCPUs (AMD EPYC).", "convergence of saddles, with the descents to their ends, by B3LYP-D4 in C-PCM water, in PySCF, 4 runs (29 atoms): 476 to 702 s each on 8 vCPUs (AMD EPYC).", "relaxation of the lowest candidates by B3LYP-D4 in C-PCM water, in PySCF, 8 runs (19 to 29 atoms): 68 to 537 s each on 8 vCPUs (AMD EPYC).", "vibrations by B3LYP-D4 in C-PCM water, in PySCF, 8 runs (29 atoms): 607 to 932 s each on 32 vCPUs (AMD EPYC, Intel Xeon).", "search by a learned potential (OrbMol-v2) plus a model of solvation, 3 runs (10 to 21 atoms): 170 to 296 s each on 16 vCPUs (AMD EPYC, Intel Xeon).", "vibrations by B3LYP-D4 in C-PCM water, in PySCF, 2 runs (19 to 21 atoms): 289 to 396 s each on 16 vCPUs (AMD EPYC).", "relaxation of the lowest candidates by B3LYP-D4 in C-PCM water, in PySCF, 2 runs (2 to 10 atoms): 12 to 149 s each on 4 vCPUs (AMD EPYC, Intel Xeon).", "vibrations by B3LYP-D4 in C-PCM water, in PySCF, 2 runs (2 to 10 atoms): 7 to 75 s each on 4 vCPUs (AMD EPYC, Intel Xeon).", "search by a learned potential (OrbMol-v2) plus a model of solvation (2 atoms): 11 s on 4 vCPUs (AMD EPYC).", "def2-TZVPD single points in PySCF, in four functionals in SMD water, and in ωB97M-V also in C-PCM and a vacuum, 8 runs (29 atoms): 567 to 747 s each on 8 vCPUs (AMD EPYC, Intel Xeon).", "def2-TZVPD single points in PySCF, in four functionals in SMD water, and in ωB97M-V also in C-PCM and a vacuum, 4 runs (2 to 21 atoms): 11 to 404 s each on 4 vCPUs (AMD EPYC, Intel Xeon)."]}